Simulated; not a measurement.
{"formula": "SrGaAs", "space_group": "Pnma", "property": "phonon spectrum", "method": {"name": "harmonic phonons by finite displacements in r²SCAN+rVV10", "program": "The DFT code for the forces and phonopy 4.13 for the interpolation, with our own scripts for the force constants and sums", "known_error": "In our tests on crystals that r²SCAN makes metals without moments, the entropy at 298 K was typically 2% from the measured one and at worst 13% too low (13 crystals), the highest optical frequency at Γ, without any longitudinal shift, typically 4% and at worst 14% (14), and the zone's boundary wasn't tested."}, "notes": ["The force constants are from frozen waves at 9 distinct wavevectors, on a superlattice that is at least 17 Å across.", "The electrons are smeared by 0.15 eV, which weakens any anomaly that comes from the Fermi surface.", "The sums over the modes are given whether or not the crystal survives to each temperature, and leave out anharmonicity, thermal expansion and the electrons' part.", "The k-points can move a metal's low modes far: in our tests a denser mesh raised one by half in one metal, and made a large imaginary one real in another.", "An instability that the Fermi surface causes between the calculated wavevectors could be missed, as could a weak one to a uniform strain.", "The Debye temperature is that of a Debye spectrum with the same mean frequency, and can lie far from the usual one, which rests on the sound waves.", "The dispersion's lines are in the reciprocal axes of the conventional cell, and run from Γ up to the wave that doubles the primitive cell. A point with * is interpolated, which is least sure for the lowest branches, and can make a real mode imaginary.", "Wavevectors q are in the reciprocal axes of the conventional cell."], "caution": "Some of these results are doubtful; see the notes after them.", "structure": {"cell": {"a": 7.474, "b": 4.648, "c": 8.845}, "sites": [["Sr", "4c", 0.1279, 0.25, 0.1651], ["Ga", "4c", 0.4917, 0.25, 0.9299], ["As", "4c", 0.1611, 0.25, 0.8203]], "relaxed_in": "r²SCAN+rVV10", "starting_structure": "a calculated one from the Alexandria database"}, "values": {"has_imaginary_modes": false, "highest_frequency_cm-1": 215, "optical_frequencies_at_gamma_cm-1": [47, 51, 62, 65, 78, 98, 99, 99, 105, 108, 111, 113, 117, 123, 124, 126, 138, 141, 142, 152, 153, 155, 160, 162, 169, 176, 176, 196, 197, 198, 208, 210, 214], "frequencies_at_zone_boundary_cm-1": {"q = (0, 0, 1/2)": [35, 35, 42, 42, 60, 60, 74, 74, 93, 93, 102, 102, 106, 106, 111, 111, 120, 120, 125, 125, 147, 147, 158, 158, 158, 158, 167, 167, 177, 177, 199, 199, 202, 202, 213, 213], "q = (1/2, 0, 0)": [47, 47, 52, 52, 73, 73, 76, 76, 80, 80, 90, 90, 96, 96, 114, 114, 119, 119, 144, 144, 147, 147, 150, 150, 151, 151, 175, 175, 181, 181, 199, 199, 202, 202, 209, 209], "q = (1/2, 0, 1/2)": [53, 53, 59, 59, 65, 65, 72, 72, 76, 76, 98, 98, 106, 106, 113, 113, 118, 118, 123, 123, 146, 146, 151, 151, 158, 158, 172, 172, 180, 180, 200, 200, 203, 203, 212, 212], "q = (0, 1/2, 1/2)": [59, 59, 84, 84, 86, 86, 89, 89, 95, 95, 98, 98, 103, 103, 111, 111, 138, 138, 142, 142, 146, 146, 150, 150, 158, 158, 167, 167, 175, 175, 181, 181, 201, 201, 211, 211], "q = (1/2, 1/2, 1/2)": [70, 70, 70, 70, 87, 87, 87, 87, 97, 97, 97, 97, 110, 110, 110, 110, 140, 140, 140, 140, 152, 152, 152, 152, 161, 161, 161, 161, 168, 168, 168, 168, 209, 209, 209, 209], "q = (1/2, 1/2, 0)": [76, 76, 76, 76, 83, 83, 83, 83, 96, 96, 96, 96, 107, 107, 107, 107, 139, 139, 139, 139, 150, 150, 150, 150, 166, 166, 166, 166, 171, 171, 171, 171, 204, 204, 204, 204], "q = (0, 1/2, 0)": [78, 78, 81, 81, 85, 85, 86, 86, 96, 96, 99, 99, 104, 104, 108, 108, 133, 133, 136, 136, 149, 149, 155, 155, 158, 158, 161, 161, 171, 171, 181, 181, 199, 199, 213, 213]}, "dispersion_cm-1": {"(ζ, 0, 0)": {"ζ = 0": [0, 0, 0, 47, 51, 62, 65, 78, 98, 99, 99, 105, 108, 111, 113, 117, 123, 124, 126, 138, 141, 142, 152, 153, 155, 160, 162, 169, 175, 176, 196, 197, 198, 208, 210, 214], "ζ = 1/4*": [27, 30, 42, 54, 58, 59, 61, 82, 94, 96, 96, 97, 100, 104, 114, 115, 120, 124, 136, 137, 143, 143, 151, 153, 153, 157, 167, 173, 175, 182, 197, 198, 200, 205, 207, 214], "ζ = 1/2": [47, 47, 52, 52, 73, 73, 76, 76, 80, 80, 90, 90, 96, 96, 114, 114, 119, 119, 144, 144, 147, 147, 150, 150, 151, 151, 175, 175, 181, 181, 199, 199, 202, 202, 209, 209]}, "(0, ζ, 0)": {"ζ = 0": [0, 0, 0, 47, 51, 62, 65, 78, 98, 99, 99, 105, 108, 111, 113, 117, 123, 124, 126, 138, 141, 142, 152, 153, 155, 160, 162, 169, 175, 176, 196, 197, 198, 208, 210, 214], "ζ = 1/4*": [39, 47, 71, 72, 78, 83, 90, 91, 95, 99, 99, 100, 101, 102, 107, 108, 114, 129, 135, 140, 146, 146, 147, 148, 156, 158, 162, 174, 177, 180, 185, 188, 197, 204, 212, 213], "ζ = 1/2": [78, 78, 81, 81, 85, 85, 86, 86, 96, 96, 99, 99, 104, 104, 108, 108, 133, 133, 136, 136, 149, 149, 155, 155, 158, 158, 161, 161, 171, 171, 181, 181, 199, 199, 213, 213]}, "(0, 0, ζ)": {"ζ = 0": [0, 0, 0, 47, 51, 62, 65, 78, 98, 99, 99, 105, 108, 111, 113, 117, 123, 124, 126, 138, 141, 142, 152, 153, 155, 160, 162, 169, 175, 176, 196, 197, 198, 208, 210, 214], "ζ = 1/4*": [20, 23, 38, 44, 54, 60, 62, 83, 94, 94, 102, 104, 109, 111, 112, 114, 121, 123, 124, 125, 142, 150, 153, 156, 160, 162, 162, 167, 175, 177, 197, 198, 201, 207, 207, 215], "ζ = 1/2": [35, 35, 42, 42, 60, 60, 74, 74, 93, 93, 102, 102, 106, 106, 111, 111, 120, 120, 125, 125, 147, 147, 158, 158, 158, 158, 167, 167, 177, 177, 199, 199, 202, 202, 213, 213]}}, "density_of_states": {"bin_width_cm-1": 20, "percent_of_modes": [0, 1, 5, 9, 17, 15, 8, 16, 13, 6, 10]}, "mean_frequency_cm-1": 130, "mean_frequency_by_element_cm-1": {"Sr": 114, "Ga": 136, "As": 141}, "debye_temperature_of_the_mean_frequency_K": 250, "widest_gap_cm-1": 0, "zero_point_energy_meV_per_atom": 24.2, "vibrational_free_energy_meV_per_atom": {"50 K": 24, "100 K": 18, "200 K": -5, "298 K": -40, "600 K": -191, "1000 K": -452}, "vibrational_entropy_J_per_K_mol_atoms": {"50 K": 4.8, "100 K": 14.8, "200 K": 29.4, "298 K": 38.8, "600 K": 55.9, "1000 K": 68.6}, "isochoric_heat_capacity_J_per_K_mol_atoms": {"50 K": 9.8, "100 K": 18.5, "200 K": 23.0, "298 K": 24.0, "600 K": 24.7, "1000 K": 24.9}, "isochoric_specific_heat_at_298_K_J_per_g_K": 0.311, "mean_on_site_force_constant_N_per_m": {"Sr": 75, "Ga": 86, "As": 98}, "rms_displacement_along_one_axis_at_298_K_Å": {"Sr": 0.102, "Ga": 0.102, "As": 0.096}, "rms_displacement_along_one_axis_at_0_K_Å": {"Sr": 0.044, "Ga": 0.046, "As": 0.044}, "rms_displacement_by_axis_at_298_K_Å": {"Sr": {"a": 0.101, "b": 0.098, "c": 0.105}, "Ga": {"a": 0.106, "b": 0.104, "c": 0.095}, "As": {"a": 0.091, "b": 0.103, "c": 0.094}}}, "ground_state": {"method": "r²SCAN+rVV10", "program": "dft", "energy_above_hull_meV_per_atom": 19, "magnetic_order": "none"}, "notes_on_the_results": {"notes": ["The zone's boundary is listed only where a wave doubles the cell. The softest mode there has 44% of its kinetic energy on As, 43% on Sr and 13% on Ga, and moves the atoms mostly along b.", "The spectrum has no gap wider than 6 cm⁻¹.", "It's calculated as a metal, without LO–TO splitting, so if the real crystal has a gap, the top of each band of modes may be too low.", "The remaining notes are on the crystal's structure and ground state.", "The ground state's bands, in r²SCAN+rVV10, touch or overlap only slightly, and that functional can close a real gap."]}, "run_times": {"this_property": ["r²SCAN+rVV10 single point, 69 runs: from 10 s (12 atoms, 432 k-points) to 16 min (48 atoms, 108 k-points) on 16 vCPUs, summing to 3.3 h.", "phonopy, phonon spectrum and thermal properties from given force constants (12 atoms): 2 s on 4 vCPUs (AMD EPYC).", "phonopy, phonon density of states from given force constants (12 atoms): 2 s on 4 vCPUs (AMD EPYC).", "phonopy, phonon dispersion from given force constants (12 atoms): 2 s on 4 vCPUs (AMD EPYC).", "Together these used 52 vCPU-hours."]}}